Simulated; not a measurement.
{"formula": "C18H13BF2N2O3", "space_group": "P-1", "property": "orbital make-up of the electronic states", "method": {"name": "r²SCAN+rVV10, with Löwdin's projections of the states", "program": "our DFT code", "known_error": "In our tests on 61 crystals, our DFT code and VASP agreed within 0.05 eV on a centre and 1 point on a share nine times in ten, but another choice of orbitals often changes a share by 10 to 60% of itself, and typically moves a centre by 0.1 eV, or by 0.3 for an early metal's d and 0.7 for a metal's p."}, "notes": ["Our DFT code projects the states on free atoms' orbitals, made orthogonal by Löwdin's method, and our own script averages over energy, so counts and shares are approximate.", "A shell's centre is the mean energy of the middle 80% of its filled states, over all its element's atoms, and its marks are the means around their 10% and 90% points. Its count includes its share of the bonds, so a formally empty shell has one too.", "What a shell has below the lowest energy that is counted, as in the 2s bands of N, O and F, is left out, so its count can be short.", "Energies are from the valence-band top, and states are counted down to −12 eV. A shell may have gaps between its marks, so its centre is a mean and needn't be a level. Weight in a distant band can pull a mark far out, and the centre too.", "The shares of the highest filled and the lowest empty state are means over any states that are degenerate with them. Those within 0.3 eV can differ, since a flatter band nearby can outweigh that state.", "The rest of the states lies in shells that aren't named, such as most elements' outer s, or in no orbital, as between the atoms."], "caution": "The crystal's structure or ground state is in some doubt; see the notes after the results.", "structure": {"cell": {"a": 8.258, "b": 8.204, "c": 11.063, "alpha": 100.53, "beta": 92.23, "gamma": 92.91}, "sites": [["C", "2i", 0.0101, 0.077, 0.354], ["C", "2i", 0.0277, 0.9596, 0.2466], ["C", "2i", 0.0914, 0.5014, 0.1969], ["C", "2i", 0.1072, 0.1214, 0.8191], ["C", "2i", 0.1295, 0.2912, 0.5102], ["C", "2i", 0.1446, 0.8958, 0.6024], ["C", "2i", 0.2435, 0.6001, 0.2301], ["C", "2i", 0.2646, 0.0924, 0.7778], ["C", "2i", 0.279, 0.9809, 0.6669], ["C", "2i", 0.3119, 0.136, 0.058], ["C", "2i", 0.3207, 0.6397, 0.348], ["C", "2i", 0.3703, 0.6262, 0.7336], ["C", "2i", 0.3744, 0.1967, 0.1761], ["C", "2i", 0.4077, 0.1754, 0.8472], ["C", "2i", 0.42, 0.1936, 0.9765], ["C", "2i", 0.46, 0.7353, 0.3383], ["C", "2i", 0.467, 0.7532, 0.2135], ["C", "2i", 0.4786, 0.7134, 0.8344], ["H", "2i", 0.0443, 0.3771, 0.4838], ["H", "2i", 0.0478, 0.4786, 0.0996], ["H", "2i", 0.0885, 0.2436, 0.5905], ["H", "2i", 0.0914, 0.2131, 0.9008], ["H", "2i", 0.1483, 0.9339, 0.2158], ["H", "2i", 0.1611, 0.8071, 0.5195], ["H", "2i", 0.2031, 0.0576, 0.0309], ["H", "2i", 0.2489, 0.3547, 0.5299], ["H", "2i", 0.2579, 0.5648, 0.7581], ["H", "2i", 0.282, 0.5952, 0.4287], ["H", "2i", 0.3234, 0.1825, 0.2621], ["H", "2i", 0.3983, 0.9529, 0.6345], ["H", "2i", 0.4491, 0.2181, 0.5896], ["B", "2i", 0.2947, 0.6533, 0.0089], ["O", "2i", 0.0142, 0.4469, 0.2741], ["O", "2i", 0.1466, 0.1576, 0.4089], ["O", "2i", 0.4025, 0.6225, 0.6263], ["N", "2i", 0.3326, 0.6688, 0.1491], ["N", "2i", 0.4513, 0.7168, 0.9552], ["F", "2i", 0.1663, 0.7506, 0.9885], ["F", "2i", 0.2542, 0.4886, 0.9555]], "relaxed_in": "r²SCAN+rVV10", "starting_structure": "a measured one from the Crystallography Open Database"}, "values": {"filled_shells": {"C 2p": {"electrons_per_atom": 2.7, "centre_eV": -4.93, "lower_mark_eV": -9.4, "upper_mark_eV": -0.9}, "H 1s": {"electrons_per_atom": 0.7, "centre_eV": -5.86, "lower_mark_eV": -9.8, "upper_mark_eV": -2.5}, "B 2p": {"electrons_per_atom": 1.1, "centre_eV": -6.91, "lower_mark_eV": -9.6, "upper_mark_eV": -4.7}, "O 2p": {"electrons_per_atom": 4.4, "centre_eV": -3.66, "lower_mark_eV": -7.2, "upper_mark_eV": -0.4}, "N 2p": {"electrons_per_atom": 3.5, "centre_eV": -5.57, "lower_mark_eV": -9.8, "upper_mark_eV": -1.2}, "F 2p": {"electrons_per_atom": 5.5, "centre_eV": -4.72, "lower_mark_eV": -7.3, "upper_mark_eV": -3.1}}, "shares_within_0.3_eV_of_the_valence_band_top_percent": {"C 2p": 70, "O 2p": 26, "H 1s": 2, "N 2p": 1, "the rest": 1}, "shares_within_0.3_eV_of_the_conduction_band_bottom_percent": {"C 2p": 72, "O 2p": 14, "N 2p": 10, "F 2p": 1, "the rest": 2}, "shares_of_the_highest_filled_state_percent": {"C 2p": 73, "O 2p": 23, "H 1s": 2, "N 2p": 1, "the rest": 1}, "shares_of_the_lowest_empty_state_percent": {"C 2p": 73, "O 2p": 13, "N 2p": 11, "F 2p": 1, "the rest": 2}}, "ground_state": {"method": "r²SCAN+rVV10", "program": "our DFT code", "energy_above_hull_meV_per_atom": 272, "magnetic_order": "none"}, "notes_on_the_results": {"notes": ["The remaining notes are on the crystal's structure and ground state.", "Its volume ends 5% smaller than in the measured structure from which it began. The calculation leaves out thermal and zero-point expansion.", "In our tests on crystals of molecules, so narrow a gap in r²SCAN+rVV10 was typically 25 to 40% narrower than HSE06's, which may itself be too narrow."]}, "run_times": {"this_property": ["Our DFT code, r²SCAN+rVV10 single point with density of states (78 atoms, 3×3×3 k-mesh, 245-point k-mesh for the density of states): 2.8 min on 16 vCPUs (AMD EPYC)."]}}